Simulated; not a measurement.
{"property": "adsorption energy", "adsorbate": "HfCl4", "adsorbate_name": "hafnium tetrachloride", "adsorbate_formula": "Cl4Hf", "surface": "bare W(110)", "series": ["Adsorption of compounds of Hf on bare W(110), changing the ligands", "Adsorption of the compounds MCl4 on bare W(110), changing the central atom M", "Adsorption of HfCl4 on the close-packed faces of bare metals, changing the metal", "Adsorption of HfCl4 on the metals, nitrides and oxides that meet in selective deposition, changing the surface"], "definition": "The energy of the slab with one adsorbate, less those of the relaxed clean slab and the free adsorbate, so that a negative one means binding. It has no zero-point, thermal or spin–orbit term.", "method": "Plane-wave PAW DFT, with a dipole correction and Gaussian smearing of 0.2 eV, extrapolated to none. r²SCAN+rVV10 relaxed the slabs at a cutoff of 570 eV with a Γ-centred 3×3 mesh. rev-vdW-DF2 and vdW-DF2 each relaxed the lowest structure and its references again, with no search of its own (so a looser form may be lower in it) and with the slab scaled to its own lattice, at 510 eV (570 for vdW-DF2). The free adsorbate is in a box, at Γ with 0.01 eV of smearing. The DFT code's cutoffs are the middle of a smooth edge, and its single points have its search for lower electronic states. The slab's runs have no spin.", "slab": "The slab was cut from the bulk crystal, with 4 atomic layers. The lowest 2 are held at the bulk's places. Its cell has 64 W, and one adsorbate on one side, which is 0.88 per nm².", "search": "The learned potential PET-MAD with D3 and another learned potential proposed poses from 208 starts and 72 further moves. DFT took a few steps in 10 trials, and went on to relax 5. The search was for the whole molecule, and didn't look for its reactions, whose products may lie much lower. Starts were put in contact, so a barrier may lie between the gas and a structure here.", "known_errors": "Against 16 measured energies of NH₃ and small organic molecules on Cu, Ag, Au and Pt, r²SCAN+rVV10 failed our check. It missed them by 0.22 eV on average (31% of their mean), always binding too strongly, and changes between like cases by 0.22 eV (42%). The other methods' errors in the energies were 11% in rev-vdW-DF2, 34% in vdW-DF2 and 55% in RPBE (4 cases). None of those adsorbates had Cl or Hf. Against the RPA on its own structures, on Cu, Ru, Mo and TiN, r²SCAN+rVV10 bound molecules more strongly by 0.42 eV on average (44%, in 38 cases), and atoms and radicals by 0.45 eV (12%, in 17). rev-vdW-DF2 did so by 21% and 13%. In 70 random cases, two searches that were at least as thorough as this one differed by over 0.05 eV in five (by up to 1.2 eV, or about 50%), and in a sixth only one of them found a minimum with the molecule whole. So a lower structure is missed in a few per cent or more. In 25 cases, 1.3 to 2 times the area moved the energy by 0.02 eV on average (1%), and 0.19 at most. On ten metallic faces two more held layers moved CO's and O's energies by 0.06 eV on average (2%), and by 0.13 at most.", "adsorption_energy_eV": {"r²SCAN+rVV10": -3.09, "rev-vdW-DF2": -2.78, "vdW-DF2": -1.67}, "agreement": "The 3 functionals agree on the sign. They span 1.42 eV, or 46% of r²SCAN+rVV10's value.", "log10_of_the_desorption_rate_per_s": {"about": "Only an estimate, which takes the binding energy for the barrier. Its prefactor of 1e16 per second is assumed, and could be off by two or three powers of ten. Each 0.1 eV of error in the energy is about another, and r²SCAN+rVV10 mostly binds too strongly, so the true rate is probably higher, and may lie outside the range. A reaction may come first.", "150 °C": {"r²SCAN+rVV10": -21, "range_over_the_functionals": [-21, -4]}, "300 °C": {"r²SCAN+rVV10": -11, "range_over_the_functionals": [-11, 1]}}, "in_r²SCAN+rVV10": {"geometry": {"about": "A bond here is a distance within 0.4 Å of the sum of two covalent radii, or 0.3 Å with H.", "binding": "Its Hf is bonded to 4 W of the surface; 3 of its Cl are each bonded to 1 W of the surface.", "bonds_to_the_surface": {"adsorbate Hf (which had bonds to 4 Cl) to surface W": {"ang": [2.76, 3.13, 3.23, 3.23], "bond_index_ICOBI": [0.67, 0.25, 0.24, 0.24]}, "adsorbate Cl (which had bonds to 1 Hf) to surface W": {"ang": [2.51, 2.51, 2.51], "bond_index_ICOBI": [0.38, 0.4, 0.4]}}, "height_of_its_lowest_Hf_over_the_outermost_W_ang": 2.42, "its_most_changed_bonds_free_and_adsorbed_ang": {"Hf–Cl": [[2.3, 2.532], [2.3, 2.532], [2.3, 2.506], [2.3, 2.342]]}, "largest_move_in_the_slab_but_for_H_ang": {"W": 0.12}, "shortest_distance_to_its_periodic_images_ang": 7.45}, "parts_of_the_energy_eV": {"straining_the_slab": 0.28, "straining_the_adsorbate": 2.91, "joining_the_two_in_those_shapes": -6.28}, "rVV10's_term_within_the_whole_eV": -0.75, "bader_charges_e": {"net_on_the_adsorbate's_atoms": -0.65, "at_its_closest_bonds_before_and_after": {"adsorbate Hf (which had bonds to 4 Cl)": [2.39, 1.95], "adsorbate Cl (which had bonds to 1 Hf)": [-0.6, -0.64], "surface W": [-0.06, -0.28]}}, "dipole_of_the_free_adsorbate_debye": 0.01, "work_function_clean_and_covered_eV": [4.99, 5.19], "d_band_centre_of_the_clean_site_from_the_fermi_level_eV": {"W": 0.0}, "vibrations": {"about": "Harmonic and unscaled. The slab is fixed but for atoms bonded to the adsorbate (unless 6.5 or more times as heavy as their partner), so some modes are partly the slab's. The zero-point change is with all of it fixed. The adsorbed list has only modes with over 12% of their kinetic energy on the adsorbate. Modes against the surface are rough, and those under 100 cm⁻¹ aren't listed.", "free_per_cm": [398, 396, 396, 383, 103, 103, 103, 103, 103], "adsorbed_per_cm": [353, 278, 264, 258, 224, 197, 196, 178, 156, 144, 137, 136, 129, 125, 121, 108], "change_of_zero_point_energy_on_adsorption_eV": 0.02}, "other_relaxed_structures": [{"binding": "Its Hf is bonded to 4 W of the surface; 4 of its Cl are each bonded to 1 W of the surface.", "closest_bonds": ["adsorbate Hf (which had bonds to 4 Cl) to surface W, 2.81 Å", "adsorbate Hf (which had bonds to 4 Cl) to surface W, 2.81 Å"], "energy_from_the_same_zero_eV": -3.03}, {"binding": "Its Hf is bonded to 1 W of the surface; 4 of its Cl are each bonded to 1 W of the surface.", "closest_bonds": ["adsorbate Hf (which had bonds to 4 Cl) to surface W, 2.55 Å", "adsorbate Cl (which had bonds to 1 Hf) to surface W, 2.59 Å"], "energy_from_the_same_zero_eV": -3.02}, {"binding": "It is split into Cl3Hf (bonded to the surface's W) and Cl (bonded to the surface's W). Within the adsorbate 1 Hf–Cl bond opened.", "energy_from_the_same_zero_eV": -3.05}], "structure": {"about": "In Å, from the slab's nearest atom, with z along the outward normal.", "cell_ang": [[10.951, 0.0, 0.0], [-3.65, 10.325, 0.0], [0.0, 0.0, 28.0]], "adsorbate": ["Hf -1.18 -1.68 2.37", "Cl 0.26 0.37 2.46", "Cl -3.02 0.06 2.54", "Cl 1.06 -2.83 2.54", "Cl -2.19 -3.09 3.94"], "nearest_atoms_of_the_slab": ["W 0.00 0.00 0.00", "W 0.85 -2.63 0.05", "W -2.77 -0.07 0.05", "W -1.89 -2.67 -0.11", "W -0.94 2.57 -0.08", "W 2.74 -0.03 -0.08", "W -5.51 -0.04 -0.07", "W 1.80 -5.21 -0.07", "W 3.63 -2.63 -0.07", "W -3.69 2.54 -0.07", "W 1.81 2.56 -0.10"]}}, "as_the_other_functionals_relaxed_it": {"rev-vdW-DF2": {"lattice_longer_by_percent": 0.3, "bond_from_its_Hf_to_W_ang": 2.76}, "vdW-DF2": {"lattice_longer_by_percent": 2.7, "bond_from_its_Hf_to_W_ang": 2.83}}, "orbital_levels_from_the_vacuum_eV": {"about": "An empty level within 1.2 eV of the vacuum is left out.", "r²SCAN+rVV10": {"free_adsorbate": {"highest_filled": -8.66, "lowest_empty": -2.77}}}, "runs_below": "They are those on the slab with its adsorbate, and any that ran out of memory. The references' had like inputs, and are left out with their warnings. The first steps were stopped after six on purpose, which the DFT code can call a failure.", "run_times": ["relaxations with a learned potential, and not DFT, 2 runs (69 atoms): 1 to 25 s each on one shared H100.", "anneals by molecular dynamics, and relaxations with a learned potential, and not DFT (69 atoms): 10 s on one shared H100.", "search for poses with the learned potential PET-MAD-S 1.6.0 and D3 (69 atoms): 462 s on 16 vCPUs (Intel Xeon).", "r²SCAN+rVV10 first steps from several poses in the DFT code, 3 runs (69 atoms): 500 to 1,174 s each on 8 vCPUs (AMD EPYC).", "r²SCAN+rVV10 relaxation, 2 runs (69 atoms): 285 to 299 s each on 8 vCPUs (AMD EPYC).", "r²SCAN+rVV10 forces at displaced structures, for vibrations, in the DFT code (69 atoms): 4,872 s on 8 vCPUs (AMD EPYC).", "run in the DFT code that needed more memory, 2 runs: 329 to 382 s each on 8 vCPUs (AMD EPYC).", "r²SCAN+rVV10 single point (69 atoms): 346 s on 16 vCPUs (AMD EPYC).", "r²SCAN+rVV10 single point, 3 runs (69 atoms): 257 to 421 s each on 8 vCPUs (AMD EPYC).", "rev-vdW-DF2 relaxation (69 atoms): 166 s on 8 vCPUs (AMD EPYC).", "rev-vdW-DF2 single point (69 atoms): 89 s on 8 vCPUs (AMD EPYC).", "vdW-DF2 relaxation (69 atoms): 249 s on 8 vCPUs (AMD EPYC).", "vdW-DF2 single point (69 atoms): 52 s on 16 vCPUs (AMD EPYC)."]}